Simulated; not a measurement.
{"material": "amorphous SiO₂/largely crystalline HfO₂ with an oxide layer of 50% Gd and 50% Ge", "family": "dipole layers between amorphous silica and largely crystalline hafnia", "design": {"dopant": "Ge", "codopant": "Gd", "share": 50}, "added_cations_1e14_per_cm2": {"Gd": 3.63, "Ge": 3.63}, "method": "Learned potentials made this structure. NEP89 quenched the two films, and PET-MAD relaxed them, and then, with every mass set to 25 u, melted the middle of the stack at 5000 K, held it at 3200 K for 4.5 ps, cooled it to 1400 K in 9 ps and then to 100 K, and relaxed it. r²SCAN in VASP at 420 eV (PAW, Γ point, dipole correction) then relaxed it for up to 12 steps, towards 0.12 eV/Å. Atoms tagged 0 stayed where the potentials put them, and those tagged 2 moved as one body. A threshold shift is the vacuum step of a blank, which is the same stack with a layer of HfO₂, less this stack's. The learned potential is poor for open 4f shells, so it melted Y in place of Gd, and only the DFT relaxation tells the two apart. There Gd is trivalent, with its 4f electrons held in the core, so their levels are left out of the gap. Our DFT code has no PAW file of Eu, Gd or Yb with 4f in the core, so VASP calculated these cells. The undoped ones are our DFT code's.", "check_against_measurements": "This method missed its check: for six elements, differences between mean shifts were 0.32 V off, where 0.25 was allowed and predicting no change gives 0.44. That supports a large change's direction, and not its size. The other quantities are unchecked. Measured with Gd alone, in other stacks: about −0.35 V from a cap of unknown dose, though +0.11 V without the gate's silicon overlayer (Caraveo-Frescas et al., Applied Physics Letters, 2012). No measured shift was compared for Ge.", "limits": "There is no silicon channel, gate metal or fixed charge, and the layer was put at the interface by hand. The potentials have no explicit long-range electrostatics. PET-MAD's energies favour large dipoles more than r²SCAN's do, so it probably exaggerates differences between layers. The slab's free faces can set its gap. The melt's height is fixed by an assumed volume for each oxide, which the added thickness mostly repeats.", "note": "This is one small glass. Its step scatters from glass to glass by 0.6 to 1.2 V, depending on the layer, so only the mean of many is a prediction. A state's shares are of its weight inside VASP's PAW spheres, and another division would give other shares.", "zero_of_the_shifts": "The blank only adds HfO₂ to HfO₂, which should shift nothing, yet its vacuum step lies 0.26 ± 0.05 V from that of the stack with no layer, for an unknown cause. So the zero of these shifts is unsure by about that much, and those from the blank were mostly more negative than the measured ones.", "threshold_shift_of_all_cells_V": {"mean": -0.28, "standard_error": 0.069, "cells": 125, "mean_from_the_stack_with_no_layer": -0.024}, "r2SCAN": {"vacuum_step_hafnia_less_silica_eV": -1.709, "slab_gap_eV": 4.091, "highest_filled_state_shares": {"O": 0.91, "Si": 0.0, "Hf": 0.09, "Ge": 0.0, "Gd": 0.0}, "lowest_empty_state_shares": {"O": 0.26, "Si": 0.02, "Hf": 0.5, "Ge": 0.09, "Gd": 0.14}, "threshold_shift_V": 0.34, "largest_force_left_eV_per_angstrom": 0.149, "dopants": {"Gd": {"effective_coordination_number": 5.49, "oxygen_bond_angstrom": 2.284, "share_of_its_oxygens_on_Si": 0.06, "share_of_its_oxygens_on_Hf": 0.78}, "Ge": {"effective_coordination_number": 3.97, "oxygen_bond_angstrom": 1.763, "share_of_its_oxygens_on_Si": 0.4, "share_of_its_oxygens_on_Hf": 0.33}}, "Si_O_Si_bridges": 43, "oxygens_on_one_Si": 10, "O_O_bonds": 0}, "structure_from_the_learned_potentials": {"cell_angstrom": [10.5, 10.5, 29.0], "elements": "O O Si O O O O Si Si O O Si O O O Si O O Si Si Si O O Si O O O Si O O Si Si O O O O O Si Si O O O Si Si O O Si O O Si O O O O O O O O O Si O Si Si O O O O Si Si O O Si Hf O O O Hf Hf O O O Hf O Hf O Hf Hf O O Hf Hf O O O O Hf O O O O Hf Hf O Hf Hf O O O O O O O O O Hf Hf Hf Hf O O O O O Hf O O Hf O O O O Hf O O O Hf Hf O O O Hf O O O O Ge O O Ge O O Gd Gd O Ge O O O O Gd O O O O Ge Gd", "tags": "1000101110101100011011011111001100111011010100010001010111100101000010001122121211112122222221222112121221121122111212221221111111121222112212211111111111111111111111", "positions_angstrom": [[9.899, 3.209, 9.58], [0.514, 7.755, 7.818], [7.578, 5.099, 5.856], [5.448, 2.96, 7.21], [10.243, 0.93, 11.016], [6.96, 9.418, 5.639], [0.166, 7.336, 13.274], [9.148, 4.549, 10.129], [2.605, 0.573, 9.189], [1.35, 4.02, 5.272], [1.256, 5.534, 11.66], [0.034, 3.964, 6.256], [1.333, 1.548, 9.147], [7.906, 9.831, 10.258], [3.249, 5.728, 5.502], [6.077, 6.374, 8.11], [7.47, 6.648, 5.282], [9.826, 5.913, 9.528], [10.287, 1.649, 9.587], [3.808, 7.034, 6.266], [6.409, 3.389, 10.184], [7.57, 4.467, 9.825], [5.039, 7.69, 5.437], [9.895, 0.699, 12.564], [1.808, 8.493, 15.033], [5.933, 0.313, 10.975], [7.202, 2.052, 9.704], [5.218, 6.785, 11.02], [6.71, 7.757, 7.543], [0.316, 5.029, 7.448], [6.881, 0.475, 9.577], [3.33, 9.096, 11.332], [4.504, 6.445, 7.64], [2.979, 3.756, 7.343], [0.005, 4.781, 14.002], [2.993, 0.012, 10.634], [9.227, 4.485, 11.742], [4.164, 3.02, 8.167], [0.909, 5.89, 13.204], [0.328, 10.02, 13.191], [4.05, 3.232, 5.019], [1.966, 6.109, 9.223], [5.555, 2.891, 5.604], [0.435, 8.687, 14.131], [9.461, 0.794, 8.45], [3.743, 1.508, 8.576], [9.966, 0.881, 6.92], [4.699, 8.344, 10.863], [0.534, 10.145, 6.608], [2.902, 4.169, 5.752], [2.411, 9.718, 8.347], [6.056, 6.445, 9.689], [6.595, 4.036, 5.092], [3.832, 5.916, 11.058], [0.008, 2.388, 6.644], [6.601, 9.099, 12.932], [6.13, 6.454, 12.267], [2.158, 7.978, 11.106], [3.447, 9.542, 12.875], [0.559, 6.25, 8.458], [9.084, 4.483, 5.69], [7.202, 10.048, 11.763], [1.488, 8.949, 7.262], [4.938, 3.654, 9.482], [8.576, 0.774, 6.11], [6.12, 1.372, 5.429], [6.996, 5.216, 7.391], [7.029, 0.372, 6.365], [2.327, 6.38, 10.775], [2.605, 8.134, 6.376], [6.599, 0.377, 7.989], [6.583, 7.89, 5.918], [1.945, 6.01, 18.379], [2.898, 9.243, 20.412], [6.444, 5.722, 23.973], [1.525, 0.474, 22.167], [4.217, 3.965, 19.87], [2.636, 9.221, 22.449], [0.212, 5.533, 19.447], [9.302, 3.972, 21.968], [8.214, 4.114, 18.289], [9.296, 9.162, 17.021], [8.317, 0.345, 18.326], [9.605, 7.414, 19.835], [4.002, 2.224, 23.937], [6.829, 9.235, 18.599], [0.05, 0.47, 23.554], [4.055, 0.474, 21.973], [9.251, 2.223, 23.928], [2.639, 2.224, 22.458], [7.886, 5.721, 22.445], [9.249, 5.726, 23.924], [6.446, 9.217, 23.973], [5.376, 2.236, 20.013], [1.193, 2.222, 23.981], [5.301, 0.468, 23.558], [4.053, 3.971, 21.974], [5.505, 4.066, 18.274], [0.316, 0.013, 17.87], [6.772, 3.969, 22.166], [4.425, 7.507, 19.927], [5.3, 7.469, 23.551], [2.378, 6.013, 13.868], [5.3, 3.97, 23.559], [7.888, 2.221, 22.451], [8.227, 5.811, 20.275], [6.314, 5.67, 16.447], [1.523, 3.972, 22.168], [8.434, 7.638, 18.229], [5.808, 7.528, 18.398], [9.3, 7.47, 21.962], [6.772, 0.47, 22.163], [0.196, 9.23, 20.129], [3.064, 7.682, 18.422], [9.407, 3.982, 19.858], [0.048, 3.972, 23.556], [9.58, 0.518, 19.836], [2.636, 5.723, 22.451], [1.192, 5.724, 23.975], [9.304, 0.475, 21.966], [3.394, 2.172, 16.52], [4.05, 7.469, 21.967], [6.445, 2.218, 23.977], [4.281, 0.516, 19.913], [8.23, 2.196, 20.337], [2.857, 2.214, 20.248], [1.705, 9.216, 18.753], [5.428, 5.698, 20.06], [2.782, 4.129, 18.277], [0.5, 7.668, 18.047], [4.582, 7.648, 14.653], [0.047, 7.471, 23.548], [8.151, 9.171, 20.284], [1.519, 7.472, 22.156], [4.003, 9.219, 23.923], [7.886, 9.22, 22.443], [6.785, 5.711, 18.393], [5.535, 0.409, 18.142], [6.77, 7.471, 22.156], [1.194, 9.218, 23.973], [5.034, 9.942, 13.88], [9.252, 9.222, 23.919], [4.001, 5.724, 23.929], [5.419, 9.321, 20.144], [7.793, 3.605, 14.002], [2.961, 7.144, 15.073], [0.058, 2.342, 19.392], [5.58, 1.379, 13.705], [9.377, 3.658, 13.25], [9.745, 8.808, 15.2], [4.492, 10.119, 15.749], [6.32, 6.359, 14.339], [6.94, 2.265, 18.408], [2.878, 5.816, 20.24], [6.15, 3.021, 13.462], [6.124, 3.338, 11.76], [8.306, 0.403, 12.623], [7.408, 9.28, 16.62], [6.014, 2.287, 16.341], [1.86, 2.065, 18.176], [10.158, 2.1, 13.354], [2.862, 5.997, 16.435], [2.976, 0.259, 18.358], [5.239, 4.307, 14.24], [4.779, 1.071, 16.592], [4.517, 4.182, 16.323]]}, "structure_after_r2SCAN": {"cell_angstrom": [10.5, 10.5, 29.0], "elements": "O O Si O O O O Si Si O O Si O O O Si O O Si Si Si O O Si O O O Si O O Si Si O O O O O Si Si O O O Si Si O O Si O O Si O O O O O O O O O Si O Si Si O O O O Si Si O O Si Hf O O O Hf Hf O O O Hf O Hf O Hf Hf O O Hf Hf O O O O Hf O O O O Hf Hf O Hf Hf O O O O O O O O O Hf Hf Hf Hf O O O O O Hf O O Hf O O O O Hf O O O Hf Hf O O O Hf O O O O Ge O O Ge O O Gd Gd O Ge O O O O Gd O O O O Ge Gd", "tags": "1000101110101100011011011111001100111011010100010001010111100101000010001122121211112122222221222112121221121122111212221221111111121222112212211111111111111111111111", "positions_angstrom": [[9.849, 3.26, 9.548], [0.514, 7.755, 7.818], [7.578, 5.099, 5.856], [5.448, 2.96, 7.21], [10.148, 1.068, 11.048], [6.96, 9.418, 5.639], [0.009, 7.564, 13.585], [9.117, 4.604, 10.124], [2.575, 0.596, 9.174], [1.35, 4.02, 5.272], [1.23, 5.816, 11.9], [0.034, 3.964, 6.256], [1.298, 1.566, 9.143], [7.764, 9.904, 10.372], [3.249, 5.728, 5.502], [6.077, 6.374, 8.11], [7.47, 6.648, 5.282], [9.789, 5.946, 9.49], [10.25, 1.7, 9.58], [3.808, 7.034, 6.266], [6.362, 3.459, 10.228], [7.531, 4.528, 9.866], [5.039, 7.69, 5.437], [9.729, 0.922, 12.588], [1.661, 8.986, 15.106], [5.795, 0.469, 10.977], [7.144, 2.117, 9.72], [5.191, 6.915, 11.027], [6.71, 7.757, 7.543], [0.316, 5.029, 7.448], [6.802, 0.539, 9.594], [3.356, 9.268, 11.414], [4.504, 6.445, 7.64], [2.979, 3.756, 7.343], [-0.041, 4.977, 14.115], [2.938, 0.114, 10.645], [9.271, 4.601, 11.734], [4.164, 3.02, 8.167], [0.853, 6.17, 13.431], [0.078, 10.223, 13.272], [4.05, 3.232, 5.019], [1.896, 6.196, 9.367], [5.555, 2.891, 5.604], [0.217, 9.002, 14.324], [9.461, 0.794, 8.45], [3.743, 1.508, 8.576], [9.966, 0.881, 6.92], [4.688, 8.483, 10.884], [0.534, 10.145, 6.608], [2.902, 4.169, 5.752], [2.411, 9.718, 8.347], [5.995, 6.498, 9.694], [6.595, 4.036, 5.092], [3.796, 6.063, 11.152], [0.008, 2.388, 6.644], [6.437, 9.391, 13.113], [6.123, 6.672, 12.288], [2.169, 8.148, 11.259], [3.515, 9.832, 12.922], [0.559, 6.25, 8.458], [9.084, 4.483, 5.69], [7.027, 10.247, 11.847], [1.488, 8.949, 7.262], [4.903, 3.686, 9.486], [8.576, 0.774, 6.11], [6.12, 1.372, 5.429], [6.996, 5.216, 7.391], [7.029, 0.372, 6.365], [2.282, 6.552, 10.905], [2.605, 8.134, 6.376], [6.599, 0.377, 7.989], [6.583, 7.89, 5.918], [1.685, 6.764, 18.667], [2.615, 10.039, 20.658], [6.165, 6.526, 24.203], [1.246, 1.278, 22.397], [3.903, 4.702, 20.084], [2.357, 10.024, 22.679], [-0.073, 6.27, 19.715], [9.023, 4.776, 22.199], [7.914, 4.895, 18.537], [9.01, 9.937, 17.158], [8.003, 1.107, 18.574], [9.325, 8.186, 20.07], [3.723, 3.028, 24.168], [6.559, 10.001, 18.81], [-0.23, 1.274, 23.784], [3.776, 1.278, 22.203], [8.971, 3.027, 24.159], [2.36, 3.027, 22.688], [7.607, 6.525, 22.676], [8.97, 6.53, 24.155], [6.166, 10.02, 24.204], [5.067, 2.988, 20.194], [0.914, 3.026, 24.211], [5.021, 1.272, 23.788], [3.773, 4.774, 22.204], [5.162, 4.808, 18.434], [0.006, 0.704, 18.043], [6.492, 4.773, 22.396], [4.182, 8.264, 20.164], [5.02, 8.272, 23.782], [2.286, 6.365, 14.187], [5.021, 4.774, 23.789], [7.609, 3.024, 22.681], [7.944, 6.62, 20.496], [6.124, 6.315, 16.598], [1.243, 4.776, 22.398], [8.218, 8.551, 18.447], [5.594, 8.264, 18.632], [9.02, 8.274, 22.192], [6.493, 1.274, 22.394], [-0.103, 10.027, 20.374], [2.808, 8.451, 18.7], [9.11, 4.756, 20.106], [-0.232, 4.775, 23.787], [9.246, 1.281, 20.091], [2.357, 6.527, 22.682], [0.912, 6.528, 24.205], [9.024, 1.279, 22.197], [3.138, 2.848, 16.714], [3.771, 8.273, 22.198], [6.166, 3.022, 24.208], [3.973, 1.27, 20.142], [7.924, 2.987, 20.585], [2.567, 2.985, 20.494], [1.41, 9.966, 19.018], [5.123, 6.428, 20.246], [2.454, 4.866, 18.555], [0.273, 8.365, 18.387], [4.454, 8.13, 14.842], [-0.232, 8.275, 23.779], [7.851, 9.976, 20.538], [1.24, 8.276, 22.387], [3.723, 10.023, 24.154], [7.607, 10.024, 22.674], [6.448, 6.401, 18.562], [5.199, 1.107, 18.337], [6.491, 8.274, 22.386], [0.915, 10.022, 24.204], [4.923, 10.343, 14.115], [8.972, 10.026, 24.149], [3.721, 6.528, 24.159], [5.144, 10.086, 20.342], [7.748, 3.893, 14.067], [2.81, 7.671, 15.275], [-0.285, 3.087, 19.614], [5.506, 1.746, 13.856], [9.324, 3.896, 13.3], [9.585, 9.192, 15.458], [4.15, 10.754, 15.886], [6.236, 6.858, 14.375], [6.64, 3.007, 18.585], [2.603, 6.598, 20.498], [6.079, 3.389, 13.548], [6.074, 3.504, 11.81], [8.13, 0.679, 12.625], [7.137, 10.114, 16.768], [5.746, 2.917, 16.482], [1.522, 2.828, 18.351], [10.038, 2.302, 13.396], [2.675, 6.698, 16.742], [2.642, 1.02, 18.622], [5.235, 4.745, 14.318], [4.495, 1.702, 16.743], [4.287, 4.809, 16.388]]}, "run_times": ["melt and quench of 2 cells with the learned potential PET-MAD, 64 runs (166 atoms): 2,104 to 4,694 s each on 4 vCPUs (AMD EPYC, Intel Xeon).", "r²SCAN relaxation in VASP, 128 runs (166 atoms): 551 to 18,823 s each on 16 vCPUs (AMD EPYC, Intel Xeon).", "HSE06 single point in VASP, 4 runs (166 atoms): 1,430 to 2,333 s each on 16 vCPUs (AMD EPYC, Intel Xeon)."]}